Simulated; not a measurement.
{"fragment": "TaF4", "formula": "TaF4", "face": "Al₃Ta(110)", "about": "Part of a network of reactions for the thermal atomic layer deposition of Al3Ta on itself. The slab was cut from the crystal at rev-vdW-DF2's lattice (a = 3.846, c = 8.550 Å), and is 8.1 Å thick, with its lowest 57% of atoms held and Al outermost. In rev-vdW-DF2 it had the lowest surface energy of 23 endings of 9 low-index faces that aren't polar, each in its smallest cell, at chemical potentials midway between those of the film's equilibria with its two neighbouring solids. In rev-vdW-DF2's tests of this slab with Cl, CO and an adatom, a finer k-mesh than the energies' moved an energy of adsorption by up to 0.01 eV (0.7%), a wider cell (where the site was the same) by 0.01 eV (0.6%), and more held layers by 0.04 eV (2.3%), where the percentages are of those energies' mean size.", "method": "Plane-wave PAW DFT. rev-vdW-DF2 made the structures and vibrations, from starts that learned potentials proposed, and r²SCAN+rVV10, optB88-vdW and RPBE are single points on those structures. optB88-vdW is close kin to rev-vdW-DF2, so their agreement shows little, and RPBE has no dispersion, so it binds large fragments too weakly. A star marks what is adsorbed. Each fragment is alone in its cell on a clean face, where a film that grows is crowded and rough. Energies are electronic, with no zero-point energy unless they say so. The slab is Al66Ta18, with its lowest 48 atoms held, in a cell of 1.40 nm² by 25 Å, with a dipole correction. Its k-mesh is 2×2 shifted for structures and 3×3 for energies, which are extrapolated from a Gaussian smearing of 0.2 eV. Each energy had a search for lower electronic states. rev-vdW-DF2's also tested for a magnet, and the other methods have spin only where it found one. Free molecules and solids were relaxed in rev-vdW-DF2 too, in cells and meshes of their own, and each method has one cutoff for them and the slab. Atoms count as bonded within 1.22 times the sum of their covalent radii plus 0.1 Å, and hollows of different stacking aren't told apart. Wavenumbers are with the slab held still, so by the reduced mass the stretch of a bond to one of its atoms is too low, by up to about half where that atom is much the lighter.", "search": "The learned potential PET-MAD relaxed 112 starts, which were made by docking it at random sites. It then tried 96 changes to the lowest. Another learned potential relaxed 144 more starts. DFT relaxed 2 of the proposed structures.", "known_errors": ["Against 9 binding energies of H, O and small molecules on Ru, Rh and Ir, derived from measurements, the mean absolute error was 0.33 eV (29% of the mean size) in rev-vdW-DF2, 0.49 (43%) in r²SCAN+rVV10, 0.33 (29%) in optB88-vdW and 0.29 (25%) in RPBE. In rev-vdW-DF2, all of them were too strong. RPBE's error is mostly that of NH₃ and two alkanes, which it binds too weakly or not at all. In rev-vdW-DF2, 7 differences between them of over 0.2 eV (0.61 on average) were 25% off, and 100% had the right sign. So rev-vdW-DF2 missed our pass mark (0.2 eV and 25%, with differences under 50% off and 85% right in sign). Trends between faces are barely tested. No measured case had a halogen, a precursor or a large ligand, or was on Mo or a compound.", "In all 26 whole reactions that were checked against tabulated enthalpies (of metal halides, carbonyls and RuO₄), all four methods put the way from the gaseous precursor to the film too far uphill, by a mean 1.6 to 1.9 eV a molecule (47% to 57% of the mean size). Their spread doesn't show this error, and how it's shared among the steps is unknown.", "A random 75 early fragments were searched again, about three times as hard and from another seed. In rev-vdW-DF2 that found a state over 0.1 eV lower (3% of a mean formation energy) in 6 of them, by at most 0.8 eV. The larger ones among them had had about 50 to 65 starts on PET-MAD, where later ones have 112."], "first_starts_that_became_something_else_on_PET-MAD": {"TaF3* + F*": 1}, "adsorption_energy_eV": {"reaction": "TaF4(g) → TaF4*", "unpaired_electrons_in_the_gas": 1, "rev-vdW-DF2": -3.09, "r²SCAN+rVV10": -3.31, "optB88-vdW": -3.15, "RPBE": -1.92, "range": "1.39 eV, 48% of their mean size (0.22 eV without RPBE)", "signs": "agree"}, "formation_energy_eV": {"reaction": "Ta(solid) + 4 HF(g) → TaF4* + 2 H2(g)", "rev-vdW-DF2": -5.97, "r²SCAN+rVV10": -6.45, "optB88-vdW": -6.38, "RPBE": -4.95, "range": "1.50 eV, 25% of their mean size (0.48 eV without RPBE)", "signs": "agree"}, "desorption": {"about": "Whole, by detailed balance with an ideal gas, assuming that every collision sticks with no barrier, on 15 sites a nm². It may react sooner. The adsorbate's atoms vibrate harmonically on a rigid slab, with imaginary modes and those under 50 cm⁻¹ raised to that, which understates the entropy of what is loosely bound.", "°C": [200, 300, 400], "rev-vdW-DF2_zero_point_change_on_adsorbing_eV": 0.01, "free_energy_of_adsorption_at_10_Pa_eV": {"rev-vdW-DF2": [-1.68, -1.39, -1.11], "r²SCAN+rVV10": [-1.9, -1.61, -1.33], "optB88-vdW": [-1.73, -1.45, -1.17], "RPBE": [-0.51, -0.22, 0.06]}, "log10_rate_constant_per_s": {"rev-vdW-DF2": [-14.2, -8.6, -4.7], "r²SCAN+rVV10": [-16.5, -10.5, -6.4], "optB88-vdW": [-14.8, -9.1, -5.1], "RPBE": [-1.7, 1.7, 4.0], "range": [14.8, 12.2, 10.4], "range_without_RPBE": [2.3, 1.9, 1.7]}}, "in_rev-vdW-DF2": {"bonded": "Ta to 4 Al and 1 Ta; F to 1 Al (×4)", "bonds_to_the_slab_Å": {"Ta1–Ta(s)": [2.6], "Ta1–Al(s)": [2.95, 2.95, 2.95, 2.95], "F2–Al(s)": [1.98], "F3–Al(s)": [1.98], "F4–Al(s)": [1.98], "F5–Al(s)": [1.98]}, "own_bonds_Å": {"Ta1–F2": 2.03, "Ta1–F3": 2.03, "Ta1–F4": 2.03, "Ta1–F5": 2.03}, "bader_charge_e": -1.89, "bader_charges_e": {"Ta1": 1.4, "F2": -0.82, "F3": -0.82, "F4": -0.82, "F5": -0.82}, "work_function_eV": {"clean": 4.01, "with_it": 4.03}, "d_band_centre_of_the_bonded_atoms_when_clean_eV": 0.47, "largest_move_of_a_slab_atom_Å": 0.11, "wavenumbers_cm-1": "82 91 105 137 146 153 176 214 230 245 266 442 451 456 461", "poses_and_their_eV_above_it_on_the_structures_mesh": [["Ta to 4 Al and 1 Ta; F to 1 Al (×4)", 0.0], ["Ta to 3 Al and 1 Ta; F to 1 Al (×2)", 0.52]], "structure_Å": "Ta1 0.00 0.00 1.43; F2 1.35 1.44 1.89; F3 -1.35 -1.44 1.89; F4 1.35 -1.44 1.89; F5 -1.35 1.44 1.89; Ta(s) 0.00 0.00 -1.18; Al(s) 1.43 -2.18 0.06; Al(s) -1.43 2.18 0.06; Al(s) -1.43 -2.18 0.06; Al(s) 1.43 2.18 0.06"}, "run_times": ["a search for a fragment's poses with the learned potential PET-MAD (89 atoms): 525 s on 16 vCPUs (AMD EPYC).", "relaxations with a learned potential, and not DFT (89 atoms): 30 s on one shared H100.", "rev-vdW-DF2 relaxation of a slab, 3 runs (84 to 89 atoms): 35 to 87 s each on 16 vCPUs (AMD EPYC).", "rev-vdW-DF2 single point on a slab, with a search for lower electronic states, 3 runs (84 to 89 atoms): 18 to 240 s each on 16 vCPUs (AMD EPYC).", "r²SCAN+rVV10 single point on a slab, with a search for lower electronic states, 2 runs (84 to 89 atoms): 126 to 134 s each on 16 vCPUs (AMD EPYC).", "optB88-vdW single point on a slab, with a search for lower electronic states, 2 runs (84 to 89 atoms): 29 to 124 s each on 16 vCPUs (AMD EPYC, Intel Xeon).", "RPBE single point on a slab, with a search for lower electronic states, 2 runs (84 to 89 atoms): 28 to 38 s each on 16 vCPUs (AMD EPYC).", "rev-vdW-DF2 force constants of an adsorbate by finite differences in the DFT code (89 atoms): 487 s on 16 vCPUs (Intel Xeon)."]}